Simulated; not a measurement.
{"formula": "Rb2CaCeO4", "space_group": "P2/m", "property": "orbital make-up of the electronic states", "method": {"name": "r²SCAN, with Löwdin's projections of the states", "program": "our DFT code", "known_error": "In our tests on 61 crystals, our DFT code and VASP agreed within 0.05 eV on a centre and 1 point on a share nine times in ten, but another choice of orbitals often changes a share by 10 to 60% of itself, and typically moves a centre by 0.1 eV, or by 0.3 for an early metal's d and 0.7 for a metal's p."}, "notes": ["Our DFT code projects the states on free atoms' orbitals, made orthogonal by Löwdin's method, and our own script averages over energy, so counts and shares are approximate.", "A shell's centre is the mean energy of the middle 80% of its filled states, over all its element's atoms, and its marks are the means around their 10% and 90% points. Its count includes its share of the bonds, so a formally empty shell has one too.", "What a shell has below the lowest energy that is counted, as in the 2s bands of N, O and F, is left out, so its count can be short.", "Energies are from the valence-band top, and states are counted down to −12 eV, or −17 for Rb 4p. A shell may have gaps between its marks, so its centre is a mean and needn't be a level. Weight in a distant band can pull a mark far out, and the centre too.", "The shares of the highest filled and the lowest empty state are means over any states that are degenerate with them. Those within 0.3 eV can differ, since a flatter band nearby can outweigh that state.", "The rest of the states lies in shells that aren't named, such as most elements' outer s, or in no orbital, as between the atoms. Most metals' empty p shells aren't projected on, so their neighbours' counts and shares take in part of that weight.", "The empty d shell of Ca is projected on for the shares, and not for the counts.", "The d shells of Ca and Ce are wide enough to take in part of the neighbours' states, so their weight in the filled states can be too high.", "These states are calculated without spin–orbit coupling, which would split Ce 4f and Rb 4p.", "The remaining notes are on the crystal's structure and ground state.", "The gap in r²SCAN is typically 20 to 30% too narrow, by our tests."], "values": {"filled_shells": {"Rb 4p": {"electrons_per_atom": 5.9, "centre_eV": -10.21, "lower_mark_eV": -11.0, "upper_mark_eV": -9.7}, "Ce 5d": {"electrons_per_atom": 1.5, "centre_eV": -1.95, "lower_mark_eV": -2.6, "upper_mark_eV": -1.1}, "Ce 4f": {"electrons_per_atom": 0.9, "centre_eV": -0.77, "lower_mark_eV": -1.5, "upper_mark_eV": -0.2}, "O 2p": {"electrons_per_atom": 5.0, "centre_eV": -1.2, "lower_mark_eV": -2.2, "upper_mark_eV": -0.4}}, "shares_within_0.3_eV_of_the_valence_band_top_percent": {"O 2p": 79, "Ce 4f": 11, "Ca 3d": 2, "the rest": 8}, "shares_within_0.3_eV_of_the_conduction_band_bottom_percent": {"Ce 4f": 98, "O 2p": 1, "the rest": 1}, "shares_of_the_highest_filled_state_percent": {"O 2p": 79, "Ce 4f": 14, "the rest": 7}, "shares_of_the_lowest_empty_state_percent": {"Ce 4f": 99, "the rest": 1}}, "structure": {"cell": {"a": 6.07, "b": 3.595, "c": 6.788, "beta": 107.36}, "sites": [["Rb", "1a", 0, 0, 0], ["Rb", "1e", 0.5, 0.5, 0], ["Ca", "1f", 0, 0.5, 0.5], ["Ce", "1g", 0.5, 0, 0.5], ["O", "2m", 0.2483, 0, 0.6757], ["O", "2n", 0.285, 0.5, 0.3197]], "relaxed_in": "r²SCAN", "starting_structure": "a calculated one from the Alexandria database"}, "ground_state": {"method": "r²SCAN", "program": "our DFT code", "energy_above_hull_meV_per_atom": 0, "magnetic_order": "none"}, "notes_on_the_results": {"notes": ["The highest energy at which Rb 4p holds most of the states is −9.58 eV, and the next band begins 6.70 eV above that."]}, "run_times": {"this_property": ["Our DFT code, r²SCAN single point with density of states, 2 runs (8 atoms, 140 k-points, 1,440-point k-mesh for the density of states): 13 to 26 s each on 16 vCPUs.", "Of these, the runs added for the analysis of the shells (methods run: r²SCAN) used 3.5 vCPU-minutes.", "Of these, the runs added for the analysis of the band edges (methods run: r²SCAN) used 6.9 vCPU-minutes.", "A calculation may also rest on runs that weren't added for it."]}}